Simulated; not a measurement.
{"formula": "Mn2As2O7", "space_group": "C2/m", "property": "magnetic ordering temperature, exchange couplings and magnons", "method": {"name": "r²SCAN+U (U = 1.7 eV on Mn) fit to collinear orders' energies, with a classical Monte Carlo", "program": "The DFT code and UppASD 6.0.2", "known_error": "On oxides and fluorides with a U it was mostly too low, and came within a quarter of the measured ordering temperature for 7 of 9 in our first test but only 1 of 11 in a second, where it gave 0.1 to 2 times the measured one, and it was far too high for a ferromagnetic iodide."}, "notes": ["These values belong to the calculated collinear order, which may well not be the real one, and another order would have others.", "The couplings are from the energies of collinear orders, with the relaxed crystal held. 20 runs were made, in cells of up to 22 atoms. The k-meshes have 32 to 75 points.", "The model leaves out anisotropy, which can hold a collinear order against a small gain.", "The Curie–Weiss temperature is much rougher than an ordering temperature, and can have the wrong sign where couplings compete.", "A coupling's neighbours are the number of such pairs that an atom of its first site has, on average.", "With the same couplings, quantum spins S would have mean-field and Curie–Weiss temperatures (S + 1)/S times as large as these classical ones.", "With a U the couplings and magnons may still be too strong. Classical spins order too low, which can hide that in the temperature.", "The remaining notes are on the crystal's structure and ground state.", "In our tests on oxides of divalent Mn or Ni, the gap in r²SCAN with a U was mostly too narrow, by up to 1.8 eV.", "r²SCAN+U can choose the wrong magnetic order, or give one to a crystal that really has none."], "caution": "Some of these results are doubtful; see the notes after them.", "structure": {"cell": {"a": 6.78, "b": 8.774, "c": 4.822, "beta": 102.72}, "sites": [["Mn", "4g", 0, 0.3069, 0], ["As", "4i", 0.2308, 0, 0.4055], ["O", "2c", 0, 0, 0.5], ["O", "4i", 0.3949, 0, 0.7213], ["O", "8j", 0.2346, 0.1592, 0.2149]], "relaxed_in": "r²SCAN+U (U = 1.7 eV on Mn)", "starting_structure": "a measured one from the Crystallography Open Database"}, "values": {"neel_temperature_K": null, "mean_field_temperature_K": null, "curie_weiss_temperature_K": -26, "model_keeps_the_order": false, "magnon_bandwidth_meV": null, "mean_spins_with_what_they_induce_μB": {"Mn": 5.0}, "chief_couplings": [{"pair": "Mn–Mn", "distance_Å": 3.39, "neighbours": 1, "spins": "opposed", "J_meV": -0.42}, {"pair": "Mn–Mn", "distance_Å": 3.53, "neighbours": 2, "spins": "opposed", "J_meV": -0.5}, {"pair": "Mn–Mn", "distance_Å": 4.82, "neighbours": 2, "spins": "opposed", "J_meV": -0.09}, {"pair": "Mn–Mn", "distance_Å": 5.34, "neighbours": 2, "spins": "parallel", "J_meV": -0.1}, {"pair": "Mn–Mn", "distance_Å": 5.38, "neighbours": 1, "spins": "opposed", "J_meV": -1.29}, {"pair": "Mn–Mn", "distance_Å": 5.89, "neighbours": 2, "spins": "parallel", "J_meV": -0.47}, {"pair": "Mn–Mn", "distance_Å": 6.78, "neighbours": 2, "spins": "parallel", "J_meV": -0.08}, {"pair": "Mn–Mn", "distance_Å": 6.84, "neighbours": 4, "spins": "opposed", "J_meV": -0.56}, {"pair": "Mn–Mn", "distance_Å": 7.23, "neighbours": 2, "spins": "parallel", "J_meV": -0.09}, {"pair": "Mn–Mn", "distance_Å": 7.4, "neighbours": 2, "spins": "opposed", "J_meV": -0.02}]}, "measured": ["The measured magnetic order is antiferromagnetic, by neutron diffraction, on a powder, at low temperature (Buckley et al., Journal of Solid State Chemistry, 1995).", "The measured Néel temperature is 8.5 K, by magnetic susceptibility (Buckley et al., Journal of Solid State Chemistry, 1995).", "The measured Weiss temperature is −28 K, by magnetic susceptibility (Buckley et al., Journal of Solid State Chemistry, 1995).", "A real order can be non-collinear, or repeat over a longer distance than any of the few arrangements that are calculated.", "A measured Weiss temperature is the intercept of a fit, and depends on the range that is fitted and on the crystal field as well as on the exchange.", "Measured: Curie-Weiss temperature -28 K (by magnetic susceptibility)."], "ground_state": {"method": "r²SCAN+U", "program": "dft", "energy_above_hull_meV_per_atom": 0, "magnetic_order": "antiferromagnetic"}, "notes_on_the_results": {"notes": ["They are fitted to E = −Σ J e·e over pairs of unit vectors, so a positive J favours parallel spins. There are 11 couplings, out to 7.4 Å, which take in those of longer bonds. Of the couplings, 1 is too small to tell from none, and taken as none. The fit has no separate term for one bond within that reach. The fit misses the energies by 0.01 meV per spin, where those energies span 5.2 meV per spin.", "All of one atom's couplings add up to: Mn +3.72 meV. In such a sum each counts as positive where it favours this order. In the model, parallel spins lie 5.2 meV per spin above this order, with the structure held.", "Cooled in UppASD, the model ends in a spiral or canted state, 0.20 meV per spin below this order. That gain is 9.9% of the cooled state's energy. In that state the Mn–Mn pairs at 3.53 Å that are opposed in this order have a mean cosine of −0.17, and the Mn–Mn pairs at 5.89 Å that are parallel in this order have a mean cosine of −0.22.", "In a classical Monte Carlo (UppASD) the cooled state orders at 10 K, against 16 K in mean field. Since that state isn't the collinear order that was calculated, neither of its temperatures is given as a value.", "The remaining notes are on the crystal's structure and ground state.", "In rougher runs, whose k-points may differ, another magnetic order has nearly the lowest one's energy, and a gap in r²SCAN+U that is about 0.3 eV narrower."]}, "run_times": {"this_property": ["r²SCAN+U single point, 10 runs (22 atoms, spin-polarised): from 5 s (32 k-points) to 13 s (36 k-points) on 16 vCPUs (AMD EPYC), summing to 76 s.", "r²SCAN+U single point, 10 runs (spin-polarised): from 10 s (11 atoms, 75 k-points) to 34 s (22 atoms, 36 k-points) on 4 vCPUs (AMD EPYC), summing to 3.4 min.", "UppASD, classical Heisenberg Monte Carlo temperature scan with the model's ground state (4 spins and 40 couplings per cell, supercells of some thousands of spins): 24 s on 16 vCPUs (AMD EPYC).", "Together these used 40 vCPU-minutes."]}}